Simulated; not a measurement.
{"formula": "Cu3PdCl8", "space_group": "C2/m", "property": "refractive index and optical absorption", "method": {"name": "r²SCAN+rVV10 by independent particles, moved to HSE06's gap, without excitons, local fields, phonons or spin–orbit coupling", "program": "dft", "known_error": "We have no test on magnets, and in our tests on 54 other crystals with direct gaps over 1.2 eV, it missed the refractive index measured below the gap by 3% on average."}, "notes": ["The onsets share the error of HSE06's gap. In our tests on 44 magnetic insulators of 3d metals, HSE06 missed the measured gap, mostly an edge of absorption, by 0.7 eV on average, and was usually too wide.", "The remaining notes are on the crystal's structure and ground state.", "r²SCAN binds monovalent Cu in halides too weakly against divalent Cu and the metal, by 0.3 to 0.5 eV for each Cu atom in our tests against measurement. So it makes the real CuCl, CuBr and CuI unstable, and halides with less Cu too stable.", "Without a U, the gap in r²SCAN+rVV10 of a compound with moments on an open d shell can be several times too narrow.", "r²SCAN+rVV10 can choose the wrong magnetic order, or give one to a crystal that really has none."], "caution": "Some of these results are doubtful; see the notes after them.", "values": {"refractive_index_at_long_wavelengths": 2.05, "electronic_permittivity": 4.19, "refractive_index_at_589_nm": 2.18, "refractive_index_at_589_nm_by_polarisation": {"nearly perpendicular to the bc plane": 1.78, "at 3° from c": 2.22, "along b": 2.49}, "birefringence_at_long_wavelengths": 0.539, "birefringence_at_589_nm": 0.712, "abbe_number": null, "onset_of_direct_absorption_at_1_per_μm_eV": 2.93, "onset_above_band_gap_eV": 0.61, "onset_of_direct_absorption_at_10_per_μm_eV": 3.03, "direct_absorption_at_589_nm_per_μm": 0, "efficiency_of_an_ideal_solar_cell_0.5_μm_thick_by_direct_absorption_percent": 7.3}, "structure": {"cell": {"a": 13.305, "b": 6.611, "c": 6.728, "beta": 117.06}, "sites": [["Cu", "2a", 0, 0, 0], ["Cu", "4f", 0.25, 0.25, 0.5], ["Pd", "2b", 0, 0.5, 0], ["Cl", "4i", 0.2296, 0, 0.7094], ["Cl", "4i", 0.2532, 0, 0.2685], ["Cl", "8j", -0.0028, 0.2469, 0.233]], "relaxed_in": "r²SCAN+rVV10", "starting_structure": "a calculated one from the Alexandria database"}, "ground_state": {"method": "r²SCAN+rVV10", "program": "dft", "energy_above_hull_meV_per_atom": 15, "magnetic_order": "antiferromagnetic"}, "notes_on_the_results": {"notes": ["Every transition is moved up by 1.74 eV, which makes the least direct gap 2.36 eV, as in HSE06. The band gap in HSE06 is 2.32 eV, and without phonons nothing is absorbed between the two.", "The transition across r²SCAN+rVV10's least direct gap is forbidden or nearly so: its Kane energy 2|p|²/m is under 0.01 eV. No transition at that point up to 3.0 eV higher has a mean Kane energy of 1 eV.", "Direct absorption that is under 1 per μm, but can still matter in a thick piece, begins at the least direct gap of 2.36 eV.", "Some polarisation reaches 1 per μm at 2.69 eV, and at 2.99 eV all of them do, a spread of 0.30 eV. The first polarisation lies at 21° from c and the last at 51° from a, 87° apart. In between, the strongest absorption falls back to 0.79 per μm, at 2.88 eV.", "Up to 9 eV, the mean ε₂, smoothed by 0.1 eV, has peaks of 5.9 at 3.2 eV, 3.8 at 4.6 eV and 3.8 at 5.8 eV.", "The mean index rises by 0.1689 from 656 to 486 nm, for an Abbe number of 7.0, which doesn't count, since the crystal absorbs at or near those wavelengths.", "Sunlight (AM1.5G) offers 8.6 mA/cm² above the band gap of 2.32 eV, of which a film 500 nm thick on a mirror, with no reflection at its front, absorbs 4.0. With only the radiative loss of a perfect absorber with that gap, a film's efficiency would be 7.3%. That is as uncertain as the absorption near the edge.", "The shift exceeds the gap that it corrects, so the strength of the absorption near the edge is uncertain. Where that absorption is strong, the index is uncertain too, even at long wavelengths. In a magnet one shift for all transitions is crude, and those within an ion's own shell, which colour many such crystals, are missing. Its magnetic order, with its orbitals, has less symmetry than the given structure, and so adds to any difference between polarisations. Domains, or warmth, would average that part out. Local fields would lower the index and the absorption most for light polarised perpendicular to its chains.", "The remaining notes are on the crystal's structure and ground state.", "In its magnetic order, a distortion shifts atoms by up to 0.01 Å, which is averaged out in the structure that is given."]}, "run_times": {"this_property": ["HSE06 single point with band energies (24 atoms, 18 k-points, bands at 8 k-points, spin-polarised): 65 s on 32 vCPUs (AMD EPYC).", "r²SCAN+rVV10 single point with independent-particle optics (24 atoms, 72 k-points, 36-point k-mesh for the optics, 240 bands, k·p interpolation between the k-points, spin-polarised): 3.9 min on 16 vCPUs (Intel Xeon).", "r²SCAN+rVV10 single point with independent-particle optics (24 atoms, 72 k-points, 1 k-point for the optics, 45 empty bands, spin-polarised): 2.8 min on 16 vCPUs (Intel Xeon).", "Together these used 2.4 vCPU-hours."]}}